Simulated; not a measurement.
{"formula": "Sc2TiO5", "space_group": "Cmc2_1", "property": "surface energy and band edges", "of": {"face": "(1 0 0)", "termination": "Sc2TiO5, with Sc2TiO5 at 1.92 Å beneath it as cut"}, "method": {"name": "r²SCAN on a slab, with HSE06 for the band edges that are marked so", "program": "dft", "known_error": "In our tests on ten faces, ionisation energies were on average 0.4 eV off in HSE06 and 0.8 in r²SCAN, and up to 1.1 and 1.7 too low (MgO), and seven faces' affinities 0.3 and 0.4 eV off on average, and up to 0.9 and 1.2; the surface energy is untested."}, "notes": ["The band edges are the crystal's own, and leave out the face's states in the gap.", "The cut breaks 7.7 Sc–O (2.02 to 2.08 Å) and 3.9 Ti–O (2.00 Å) bonds per nm², for the two new faces together.", "The slab is bare and stoichiometric. A learned potential (PET-OMat) chose its cut and starting positions, from which r²SCAN relaxed it, with its middle held. A reconstruction may have been missed.", "The remaining notes are on the crystal's structure and ground state.", "In a wide-gap oxide of Ti, V, Nb, Ta, Mo or W, the gap in r²SCAN is typically 0 to 15% below the measured edge of absorption, by our tests."], "structure": {"cell": {"a": 3.844, "b": 10.14, "c": 10.243}, "sites": [["Sc", "4a", 0, 0.1372, 0], ["Sc", "4a", 0, 0.1943, 0.3129], ["Ti", "4a", 0, 0.1331, 0.6226], ["O", "4a", 0, 0.037, 0.1824], ["O", "4a", 0, 0.054, 0.4551], ["O", "4a", 0, 0.2289, 0.805], ["O", "4a", 0, 0.3008, 0.4958], ["O", "4a", 0, 0.3148, 0.1332]], "relaxed_in": "r²SCAN", "starting_structure": "a calculated one from the Materials Project", "slab": {"atoms": 144, "thickness_A": 17.3, "surface_cell": {"a": 10.14, "b": 10.24, "gamma": 90.0}}}, "values": {"surface_energy_J_per_m2": 1.0, "ionisation_energy_eV": 6.47, "electron_affinity_eV": 2.76, "ionisation_energy_hse06_eV": 7.15, "electron_affinity_hse06_eV": 2.17, "gap_at_face_eV": 3.34, "filled_surface_states_above_valence_top_eV": 0.38, "tensile_surface_stress_averaged_over_directions_N_per_m": 1.9, "outer_atoms_move_out_from_slab_middle_A": {"Sc": -0.07, "Ti": -0.2, "O": {"least": -0.3, "greatest": 0.34}}}, "ground_state": {"method": "r²SCAN", "program": "dft", "energy_above_hull_meV_per_atom": 0, "magnetic_order": "none"}, "run_times": {"this_property": ["The learned potential PET-OMat, first guess at the structure, which DFT may not use (16 atoms): 11 s on 4 vCPUs (AMD EPYC).", "The learned potential PET-OMat, screening and relaxations of candidate slabs, 4 runs: from 77 s (at most 128 atoms, 1 face) to 7.3 min (at most 128 atoms, 14 faces) on 16 vCPUs (AMD EPYC), summing to 14 min.", "r²SCAN relaxation in a fixed cell, 6 runs (cell with vacuum): from 21 s (48 atoms, 6 k-points, 5 steps) to 88 s (144 atoms, 4 k-points, 6 steps) on 16 vCPUs (AMD EPYC), summing to 4.6 min.", "r²SCAN single point, 6 runs (cell with vacuum): from 17 s (48 atoms, 8 k-points) to 65 s (144 atoms, 4 k-points) on 16 vCPUs (AMD EPYC), summing to 3.6 min.", "r²SCAN single point, 6 runs: from 36 s (16 atoms, 52 k-points) to 3.0 min (48 atoms, 12 k-points, cell with vacuum) on 4 vCPUs, summing to 6.3 min.", "r²SCAN single point with band energies, 3 runs (cell with vacuum): from 67 s (64 atoms, 12 k-points, bands at 21 k-points) to 2.6 min (144 atoms, 4 k-points, bands at 12 k-points) on 16 vCPUs (AMD EPYC), summing to 5.1 min.", "r²SCAN single point with band energies, 2 runs (16 atoms, bands at 1 k-point): 9 s (24 k-points) and 9 s (48 k-points) on 4 vCPUs (AMD EPYC).", "HSE06 single point with band energies (16 atoms, 24 k-points, bands at 3 k-points): 18 s on 16 vCPUs (AMD EPYC).", "HSE06 single point, 2 runs (48 atoms, cell with vacuum): 12 min (8 k-points) and 18 min (6 k-points) on 16 vCPUs (AMD EPYC).", "HSE06 single point (96 atoms, 4 k-points, cell with vacuum): 27 min on 32 vCPUs (AMD EPYC).", "Together these used 31 vCPU-hours.", "These runs were for 3 cuts of its faces together."]}}